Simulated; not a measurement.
{"formula": "NaCu2AmF8", "space_group": "I422", "property": "magnetic ordering temperature, exchange couplings and magnons", "method": {"name": "r²SCAN+U (U = 3 eV on Cu) fit to collinear orders' energies, with a classical Monte Carlo", "program": "The DFT code and UppASD 6.0.2", "known_error": "Our tests had too few crystals with such spins to give its error."}, "notes": ["The couplings are from the energies of collinear orders, with the relaxed crystal held. 13 runs were made, in cells of up to 24 atoms. The k-meshes have 60 to 147 points.", "The Curie–Weiss temperature is much rougher than an ordering temperature, and can have the wrong sign where couplings compete.", "With a U the couplings and magnons may still be too strong. Classical spins order too low, which can hide that in the temperature.", "The remaining notes are on the crystal's structure and ground state.", "Nearly all the compounds of Am from which the hull is built are copies of like elements' compounds, so a missing competing phase is likelier than usual.", "A partly filled 5f shell has several states in r²SCAN, and a calculation can end in one that is up to 0.1 eV per atom above the lowest, with another gap and another ranking of the magnetic orders. In our tests against measurement, r²SCAN bound trivalent americium too weakly, by about 0.8 eV for each Am atom, and tetravalent by 0.4. So it can make americium divalent where it really isn't.", "The ground state's moments on americium are the spins alone, without the orbital moments that spin–orbit coupling brings. In trivalent americium, the usual kind, the orbital moment cancels the spin, so americium may really have no moment.", "r²SCAN puts the filled 5f levels of americium too high and the empty ones too low, so the real gap may be much wider than r²SCAN's, as it was by 1.5 to 2 eV in our tests of three dioxides.", "The ground state's two gaps alone don't show whether spin–orbit coupling has inverted the bands.", "With spin–orbit coupling a gap in r²SCAN+U is usually too narrow, unless the bands are inverted, so it needn't be nearer the real one than the gap without.", "r²SCAN+U can choose the wrong magnetic order, or give one to a crystal that really has none."], "caution": "Some of these results are doubtful; see the notes after them.", "structure": {"cell": {"a": 5.42, "c": 10.466}, "sites": [["Na", "2a", 0, 0, 0], ["Cu", "4d", 0, 0.5, 0.25], ["Am", "2b", 0, 0, 0.5], ["F", "16k", 0.1766, 0.3171, 0.6245]], "relaxed_in": "r²SCAN+U (U = 3 eV on Cu)", "starting_structure": "a calculated one, made by putting other elements into a structure from the Materials Project or the Crystallography Open Database, with its cell estimated from like compounds, by learned potentials and a fit to DFT's volumes"}, "values": {"curie_temperature_K": null}, "ground_state": {"method": "r²SCAN+U", "program": "dft", "energy_above_hull_meV_per_atom": 0, "magnetic_order": "ferrimagnetic"}, "notes_on_the_results": {"notes": ["Because of the f moments of Am, none of the figures below is given as a value.", "They are fitted to E = −Σ J e·e over pairs of unit vectors, so a positive J favours parallel spins. There are 7 couplings, out to 6.5 Å, which take in those of longer bonds. Of the couplings, 2 are too small to tell from none, and taken as none. The fit has no separate term for one bond within that reach, at 6.49 Å, so its coupling is either missing or taken in by others. The fit misses the energies by 0.07 meV per spin, where those energies span 14 meV per spin. The spins are Cu 1.0 and Am 6.0 μB, by the orders' net moments. Spin–orbit coupling is left out, and the functional describes the f moments of Am badly, so what follows may be far from the truth.", "The chief couplings in meV, each with the first atom's number of such neighbours and how their spins lie: Cu–Am −2.72 (4 at 3.77 Å, opposed); Cu–Cu −0.21 (2 at 5.23 Å, parallel), −0.16 (4 at 6.49 Å, parallel), −0.13 (4 at 6.49 Å, parallel); Am–Am −0.21 (4 at 5.42 Å, parallel).", "All of one atom's couplings add up to: Cu +9.31, Am +20.9 meV. In such a sum each counts as positive where it favours this order. In the model, parallel spins lie 15 meV per spin above this order, with the structure held.", "In the model this order is stable against every small turn, so no spiral, canting or other order lies lower.", "In a classical Monte Carlo (UppASD) it orders at 36 K, against 55 K in mean field. The Curie–Weiss temperature is −30 K for these classical spins. In a ferrimagnet the Curie–Weiss temperature describes only the susceptibility far above the transition, and says little about the transition itself.", "Magnons, by UppASD's linear spin-wave theory without anisotropy: their band is 20 meV wide, and the stiffness D of ħω = Dq² is 38 meV Å², the geometric mean of three principal values that run from 33 to 53. That is an exchange stiffness A of 0.40 pJ/m.", "With the same couplings, quantum spins that all had one S would have mean-field and Curie–Weiss temperatures (S + 1)/S times as large as these classical ones. But the model's moments differ in size, and if the real spins do too, no such factor holds."]}, "run_times": {"this_property": ["r²SCAN+U single point, 4 runs (spin-polarised): from 32 s (12 atoms, 147 k-points) to 79 s (24 atoms, 64 k-points) on 4 vCPUs, summing to 3.2 min.", "r²SCAN+U single point, 9 runs (24 atoms, spin-polarised): from 15 s (64 k-points) to 76 s (60 k-points) on 16 vCPUs, summing to 7.8 min.", "UppASD, classical Heisenberg Monte Carlo temperature scan with the model's ground state and spin waves (3 spins and 20 couplings per cell, supercells of some thousands of spins): 26 s on 16 vCPUs (AMD EPYC).", "Together these used 2.4 vCPU-hours."]}}